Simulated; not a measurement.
{"formula": "Ba2TeSe", "space_group": "P4/mmm", "property": "refractive index and optical absorption", "method": {"name": "r²SCAN+rVV10 by independent particles, moved to HSE06's gap, without excitons, local fields, phonons or spin–orbit coupling", "program": "dft", "known_error": "In our tests on 54 crystals with direct gaps over 1.2 eV, it missed the refractive index measured below the gap by 3% on average, while Abbe numbers were about a quarter too high, and absorption near the edge was often only half the measured."}, "notes": ["If p, d or f levels of Te form a band edge, spin–orbit coupling mixes them, which can brighten a weak or forbidden transition, though not one that parity forbids.", "The onsets share the error of HSE06's gap. In our tests on 150 semiconductors to which it gave 1 to 4 eV, HSE06 missed the measured gap by 0.3 eV on average, and was up to about 1 eV too narrow in ionic ones.", "The remaining notes are on the crystal's structure and ground state.", "The gap in r²SCAN+rVV10 is typically 20 to 30% too narrow, by our tests.", "With spin–orbit coupling a gap in r²SCAN+rVV10 is usually too narrow, so it needn't be nearer the real one than the gap without."], "caution": "Some of these results are doubtful; see the notes after them.", "structure": {"cell": {"a": 4.828, "c": 6.83}, "sites": [["Ba", "1a", 0, 0, 0], ["Ba", "1d", 0.5, 0.5, 0.5], ["Te", "1b", 0, 0, 0.5], ["Se", "1c", 0.5, 0.5, 0]], "relaxed_in": "r²SCAN+rVV10", "starting_structure": "a calculated one from the Alexandria database"}, "values": {"refractive_index_at_long_wavelengths": 2.27, "electronic_permittivity": 5.14, "refractive_index_at_589_nm": 2.45, "refractive_index_at_589_nm_by_polarisation": {"across c": 2.45, "along c": 2.44}, "birefringence_at_long_wavelengths": 0.005, "birefringence_at_589_nm": 0.011, "abbe_number": null, "onset_of_direct_absorption_at_1_per_μm_eV": 2.76, "onset_above_band_gap_eV": 0.3, "onset_of_direct_absorption_at_10_per_μm_eV": 2.98, "direct_absorption_at_589_nm_per_μm": 0, "efficiency_of_an_ideal_solar_cell_0.5_μm_thick_by_direct_absorption_percent": 8.3}, "ground_state": {"method": "r²SCAN+rVV10", "program": "dft", "energy_above_hull_meV_per_atom": 38, "magnetic_order": "none"}, "notes_on_the_results": {"notes": ["Every transition is moved up by 0.42 eV, which makes the least direct gap 2.47 eV, as in HSE06. That is also its band gap.", "The transition across r²SCAN+rVV10's least direct gap, at Γ, is weak: its Kane energy 2|p|²/m is 0.39 eV, as a mean over polarisations (0.59 across c and 0.00 along c). That is summed over the 3 transitions within about 0.03 eV of the lowest. The first transition at that point whose mean Kane energy is 1 eV or more lies 0.30 eV higher.", "The polarisations' onsets lie close together: their spread, from where one reaches 1 per μm to where all do, is 0.04 eV.", "Up to 9 eV, the mean ε₂, smoothed by 0.1 eV, has a peak of 8.2 at 6.2 eV.", "The mean index rises by 0.2022 from 656 to 486 nm, for an Abbe number of 7.2, which doesn't count, since the crystal absorbs at or near those wavelengths.", "Sunlight (AM1.5G) offers 6.6 mA/cm² above the band gap of 2.47 eV, of which a film 500 nm thick on a mirror, with no reflection at its front, absorbs 4.2. With only the radiative loss of a perfect absorber with that gap, a film's efficiency would be 8.3%.", "Spin–orbit coupling, which is left out, narrows the least direct gap by 0.27 eV, and may move the onsets by as much.", "The remaining notes are on the crystal's structure and ground state.", "Another structure of this formula, one from Alexandria in space group R-3m, lies 26 meV per atom below the crystal."]}, "run_times": {"this_property": ["HSE06 single point (4 atoms, 64 k-points): 9 s on 16 vCPUs (AMD EPYC).", "r²SCAN+rVV10 single point with independent-particle optics (4 atoms, 96 k-points, 48-point k-mesh for the optics, 64 bands, k·p interpolation between the k-points): 24 s on 4 vCPUs (AMD EPYC).", "r²SCAN+rVV10 single point with independent-particle optics (4 atoms, 96 k-points, 1 k-point for the optics, 20 empty bands): 11 s on 4 vCPUs (AMD EPYC).", "Together these used 4.7 vCPU-minutes."]}}